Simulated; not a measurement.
{"formula": "TlCaMnCl6", "space_group": "P-3", "property": "magnetic ordering temperature, exchange couplings and magnons", "method": {"name": "r²SCAN+U+rVV10 (U = 1.7 eV on Mn) fit to collinear orders' energies, with a classical Monte Carlo", "program": "The DFT code and UppASD 6.0.2", "known_error": "On oxides and fluorides with a U it was mostly too low, and came within a quarter of the measured ordering temperature for 7 of 9 in our first test but only 1 of 11 in a second, where it gave 0.1 to 2 times the measured one, and it was far too high for a ferromagnetic iodide."}, "notes": ["These values belong to the calculated collinear order, which may well not be the real one, and another order would have others.", "The couplings are from the energies of collinear orders, with the relaxed crystal held. 8 runs were made, in cells of up to 72 atoms. The k-meshes have 6 to 16 points.", "The model leaves out anisotropy, which can hold a collinear order against a small gain.", "The Curie–Weiss temperature is much rougher than an ordering temperature, and can have the wrong sign where couplings compete.", "A coupling's neighbours are the number of such pairs that an atom of its first site has, on average.", "With the same couplings, quantum spins S would have mean-field and Curie–Weiss temperatures (S + 1)/S times as large as these classical ones.", "With a U the couplings and magnons may still be too strong. Classical spins order too low, which can hide that in the temperature.", "The values leave out spin–orbit coupling.", "The remaining notes are on the crystal's structure and ground state.", "In our tests on five chlorides and bromides, the gap in r²SCAN with a U was up to 1.5 eV too narrow.", "r²SCAN+U+rVV10 can choose the wrong magnetic order, or give one to a crystal that really has none."], "caution": "Some of these results are doubtful; see the notes after them.", "structure": {"cell": {"a": 6.766, "c": 12.338}, "sites": [["Tl", "1a", 0, 0, 0], ["Tl", "1b", 0, 0, 0.5], ["Ca", "2d", "1/3", "2/3", 0.2265], ["Mn", "2d", "1/3", "2/3", 0.7489], ["Cl", "6g", 0.0087, 0.3783, 0.6509], ["Cl", "6g", 0.0337, 0.6888, 0.8848]], "relaxed_in": "r²SCAN+U+rVV10 (U = 1.7 eV on Mn)", "starting_structure": "a calculated one from the Alexandria database"}, "values": {"neel_temperature_K": null, "mean_field_temperature_K": null, "curie_weiss_temperature_K": -49, "model_keeps_the_order": false, "magnon_bandwidth_meV": null, "mean_spins_with_what_they_induce_μB": {"Mn": 5.0}, "chief_couplings": [{"pair": "Mn–Mn", "distance_Å": 6.77, "neighbours": 6, "spins": "parallel", "J_meV": -0.7}, {"pair": "Mn–Mn", "distance_Å": 7.32, "neighbours": 3, "spins": "opposed", "J_meV": -2.79}]}, "ground_state": {"method": "r²SCAN+U+rVV10", "program": "dft", "energy_above_hull_meV_per_atom": 58, "magnetic_order": "antiferromagnetic"}, "notes_on_the_results": {"notes": ["They are fitted to E = −Σ J e·e over pairs of unit vectors, so a positive J favours parallel spins. There are 3 couplings, out to 7.3 Å, which take in those of longer bonds. Of the couplings, 1 is too small to tell from none, and taken as none. The fit misses the energies by 0.12 meV per spin, where those energies span 8.6 meV per spin. So large a misfit could hide weak couplings that matter, so the results are rough.", "All of one atom's couplings add up to: Mn +4.16 meV. In such a sum each counts as positive where it favours this order. In the model, parallel spins lie 8.4 meV per spin above this order, with the structure held.", "Cooled in UppASD, the model ends in a spiral or canted state, 0.36 meV per spin below this order. That gain is 14.7% of the cooled state's energy. In that state the Mn–Mn pairs at 6.77 Å that are parallel in this order have a mean cosine of +0.19, and the Mn–Mn pairs at 7.32 Å that are opposed in this order have a mean cosine of −0.68.", "In a classical Monte Carlo (UppASD) the cooled state orders at 2.0 K, against 19 K in mean field. Since that state isn't the collinear order that was calculated, neither of its temperatures is given as a value. In two directions or three the order has next to no stiffness against a slow twist, since its couplings are weak there, or cancel. The Monte Carlo's figure then rests on what little holds the order together, and on the shape of the sample that was simulated, so it isn't given as a value. Whether and where the real crystal orders would also depend on quantum fluctuations and on the anisotropy, which is left out.", "The remaining notes are on the crystal's structure and ground state.", "The crystal's relaxation began in space group P-31c with 18 atoms in the primitive cell, and didn't keep that symmetry.", "Against the structure on which the magnetic orders were first compared, the lowest one's relaxation strains the crystal by up to 1.9% and shifts atoms by up to 0.29 Å."]}, "run_times": {"this_property": ["r²SCAN+U+rVV10 single point, 8 runs (spin-polarised): from 13 s (36 atoms, 16 k-points) to 43 s (72 atoms, 6 k-points) on 16 vCPUs, summing to 3.5 min.", "UppASD, classical Heisenberg Monte Carlo temperature scan with the model's ground state (4 spins and 18 couplings per cell, supercells of some thousands of spins): 34 s on 16 vCPUs (Intel Xeon).", "Together these used 65 vCPU-minutes."]}}